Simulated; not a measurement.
{"formula": "ZrRhPdAl", "space_group": "I-4m2", "property": "orbital make-up of the electronic states", "method": {"name": "r²SCAN, with Löwdin's projections of the states", "program": "our DFT code", "known_error": "In our tests on 61 crystals, our DFT code and VASP agreed within 0.05 eV on a centre and 1 point on a share nine times in ten, but another choice of orbitals often changes a share by 10 to 60% of itself, and typically moves a centre by 0.1 eV, or by 0.3 for an early metal's d and 0.7 for a metal's p."}, "notes": ["Our DFT code projects the states on free atoms' orbitals, made orthogonal by Löwdin's method, and our own script averages over energy, so counts and shares are approximate.", "A shell's centre is the mean energy of the middle 80% of its filled states, over all its element's atoms, and its marks are the means around their 10% and 90% points. Its count includes its share of the bonds, so a formally empty shell has one too.", "Energies are from the Fermi level, and states are counted down to −12 eV, or −17 for Zr 4d and Al 3p. A shell may have gaps between its marks, so its centre is a mean and needn't be a level. Weight in a distant band can pull a mark far out, and the centre too.", "Densities of states are of both spins, and are converged to about 5%, except beside narrow peaks and in dips. Those at the Fermi level are averaged over about 0.1 eV, so beside a steep edge they take in its tail.", "The rest of the states lies in shells that aren't named, such as most elements' outer s, or in no orbital, as between the atoms. Most metals' empty p shells aren't projected on, so their neighbours' counts and shares take in part of that weight."], "values": {"filled_shells": {"Zr 4d": {"electrons_per_atom": 3.0, "centre_eV": -3.12, "lower_mark_eV": -5.8, "upper_mark_eV": -0.6}, "Rh 4d": {"electrons_per_atom": 8.3, "centre_eV": -3.01, "lower_mark_eV": -4.9, "upper_mark_eV": -1.7}, "Pd 4d": {"electrons_per_atom": 9.2, "centre_eV": -4.16, "lower_mark_eV": -5.3, "upper_mark_eV": -2.4}, "Al 3p": {"electrons_per_atom": 2.3, "centre_eV": -3.39, "lower_mark_eV": -5.6, "upper_mark_eV": -0.6}}, "states_at_the_fermi_level_per_eV_per_atom": 0.23, "mean_states_per_eV_per_atom_in_ranges_from_the_fermi_level": {"−1.5 to 0 eV": 0.4, "−0.3 to 0 eV": 0.41, "0 to 0.3 eV": 0.33, "0 to 1.5 eV": 0.54}, "shares_at_the_fermi_level_percent": {"Zr 4d": 32, "Al 3p": 23, "Rh 4d": 20, "Pd 4d": 15, "the rest": 10}, "states_at_the_fermi_level_per_eV_per_atom_of_its_element": {"Zr 4d": 0.3, "Rh 4d": 0.19, "Pd 4d": 0.14, "Al 3p": 0.21}}, "structure": {"cell": {"a": 4.175, "c": 7.333}, "sites": [["Zr", "2a", 0, 0, 0], ["Rh", "2c", 0, 0.5, 0.25], ["Pd", "2d", 0, 0.5, 0.75], ["Al", "2b", 0, 0, 0.5]], "relaxed_in": "r²SCAN", "starting_structure": "a calculated one from the Alexandria database"}, "ground_state": {"method": "r²SCAN", "program": "our DFT code", "energy_above_hull_meV_per_atom": 58, "magnetic_order": "none"}, "notes_on_the_results": {"notes": ["Within 1.5 eV of the Fermi level the density of states, per eV and atom and averaged over about 0.1 eV, is highest (1.54) at +0.35 eV. It stays above half of that from +0.23 to +0.53 eV. Within 1.5 eV of the Fermi level it is lowest (0.18) at +0.10 eV."]}, "run_times": {"this_property": ["Our DFT code, r²SCAN single point with density of states (4 atoms, 10×10×10 k-mesh, 18×18×18 k-mesh for the density of states): 21 s on 4 vCPUs (AMD EPYC)."]}}